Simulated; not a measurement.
{"formula": "BaLa2S4", "space_group": "I-42d", "property": "dielectric response", "method": {"name": "r²SCAN perturbation theory for the field, and r²SCAN+rVV10 finite displacements for the vibrations, at 0 K", "program": "dft", "known_error": "In our tests against measurements, in r²SCAN, electronic permittivities of main-group and closed-shell compounds were typically 4% too high (65 crystals), and static ones under 20 were 4% off (85, mostly measured at room temperature)."}, "notes": ["The indices and the reflectance, at normal incidence, hold well below the gap and above the vibrations, and the polarisability is by Clausius and Mossotti's relation. A single permittivity is a mean over directions, and the single index and the reflectance follow from the mean electronic permittivity. The principal indices are listed lowest first, and the birefringence is their spread.", "Tensors have x along a and y in the plane of a and b, and a Born tensor is that of the atom at its site's listed position, with a row for each direction of the field.", "The listed frequencies are harmonic, at Γ and transverse, with each degenerate set given once. Stability away from Γ wasn't calculated.", "The static permittivity is for a cell that keeps its shape, so it leaves out any part from a piezoelectric strain.", "The remaining notes are on the crystal's structure and ground state.", "The gap in r²SCAN+rVV10 is typically 20 to 30% too narrow, by our tests."], "values": {"static_permittivity": 19.8, "electronic_permittivity": 6.58, "ionic_permittivity": 13.3, "refractive_index": 2.56, "principal_refractive_indices": [2.548, 2.573, 2.573], "birefringence": 0.025, "reflectance_below_the_gap": 0.193, "electronic_polarisability_Å3_per_formula_unit": 27.5, "static_permittivity_tensor": [[20.9, 0, 0], [0, 20.9, 0], [0, 0, 17.6]], "electronic_permittivity_tensor": [[6.62, 0, 0], [0, 6.62, 0], [0, 0, 6.49]], "born_charges_e": [{"site": "Ba", "mean": 2.68, "tensor": [[2.58, 0.07, 0], [-0.07, 2.58, 0], [0, 0, 2.89]]}, {"site": "La", "mean": 4.09, "tensor": [[3.85, 0, 0], [0, 4.32, -0.43], [0, -0.49, 4.11]]}, {"site": "S", "mean": -2.72, "tensor": [[-2.94, 0.16, 0.21], [0.13, -2.43, -0.19], [0.26, -0.12, -2.78]]}], "infrared_active_frequencies_cm-1": [78, 82, 96, 123, 128, 129, 149, 151, 175, 187, 195, 211, 223, 227, 271], "permittivity_that_each_adds": [0.4, 0.14, 0.37, 0.32, 1.19, 0.91, 0.12, 5.02, 0.6, 1.44, 2.23, 0.1, 0.09, 0.3, 0.02], "other_optical_frequencies_cm-1": [77, 89, 95, 114, 131, 172, 178, 200, 220, 239, 251, 262, 267, 282], "highest_polar_longitudinal_frequency_cm-1": 304}, "structure": {"cell": {"a": 8.939, "c": 8.878}, "sites": [["Ba", "4a", 0, 0, 0], ["La", "8d", 0.3734, 0.25, 0.125], ["S", "16e", 0.0774, 0.1692, 0.3119]], "relaxed_in": "r²SCAN+rVV10", "starting_structure": "a calculated one from the Materials Project"}, "ground_state": {"method": "r²SCAN+rVV10", "program": "dft", "energy_above_hull_meV_per_atom": 0, "magnetic_order": "none"}, "notes_on_the_results": {"notes": ["Of the 13.3 that the ions add to the mean permittivity, 5.02 comes from the vibration at 151 cm⁻¹ (kinetic energy 76% S and 21% La), 2.23 from that at 195 cm⁻¹ (78% S and 21% La) and 1.44 from that at 187 cm⁻¹ (80% S and 17% Ba). The lowest vibration that adds 0.1 or more is at 78 cm⁻¹ (55% La and 39% Ba), and adds 0.40. The polar vibrations' mean frequency, weighted by what each adds and taken over inverse squares, is 145 cm⁻¹.", "The lowest optical vibration's kinetic energy is 100% La, and the highest one's 99% S."]}, "run_times": {"this_property": ["r²SCAN+rVV10 finite-difference Γ-point phonons with their ground state (14 atoms, 45 k-points): 93 s on 16 vCPUs (Intel Xeon).", "r²SCAN DFPT permittivity and Born charges with their ground state (14 atoms, 45 k-points, further k-points of its own for the field's response): 20 s on 16 vCPUs (Intel Xeon).", "Together these used 30 vCPU-minutes."]}}